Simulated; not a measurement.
{"formula": "TiSn9O20", "space_group": "C2/m", "property": "point defect", "of": {"defect": "O vacancy", "site": ["O", "4i", 0.0565, 0, 0.2469]}, "method": {"name": "DD-RSH-CAM supercell at one k-point, with the atoms held where r²SCAN left them after a search in PBEsol, and corrected for its size", "program": "VASP 6.6.1, with our DFT code for the band gap and the permittivities, and pydefect 0.10.1 for the correction", "known_error": "Seven anion vacancies' levels were 0.2 eV from measured ones on average."}, "notes": ["VASP then ran DD-RSH-CAM on four of the defect's structures and on the perfect cell, with the atoms held. Those are the states that were stable in r²SCAN or might become so, and the hybrid hasn't tested any other charge. The valence-band top is the perfect cell's highest level, moved by r²SCAN's step from its k-point to the true top, and the gap of 4.5 eV is DD-RSH-CAM's by our DFT code. These values leave out spin–orbit coupling, which hardly changes the ground state's gap. DD-RSH-CAM's share of exact exchange falls from 100% at short range to 23% at long range, which is the inverse of the crystal's electronic permittivity, and is half way between at 0.3 Å. Where a band edge is made of d levels whose shell isn't full, DD-RSH-CAM's gap can be far too wide: by 1 to 3 eV in the monoxides from MnO to NiO (Liu et al., 2020, J. Phys.: Condens. Matter 32, 015502). In our tests it is 0.7 eV too wide in TiO₂, whose shell is empty, and in LiCoO₂, whose cobalt has no moment, it is 6.5 eV where HSE06 gives 4.2.", "But for a few atoms, the crystal's cell is nearly 5 copies of a smaller one. The smaller cell's bands and phonon branches are folded into this one's zone, so a gap may be direct, or a state or mode lie at Γ, only by that folding.", "The remaining notes are on the crystal's structure and ground state.", "The gap in r²SCAN is typically 20 to 30% too narrow, by our tests."], "caution": "Some of these results are doubtful; see the notes after them.", "values": {"host_band_gap_eV": 4.47, "stable_charges": [2, 0], "further_charges_may_be_stable": true, "transition_levels": [{"charges": "+2/0", "above_valence_band_eV": 3.66, "below_conduction_band_eV": 0.81}]}, "structure": {"cell": {"a": 14.379, "b": 6.705, "c": 7.425, "beta": 92.48}, "sites": [["Ti", "2a", 0, 0, 0], ["Sn", "2c", 0, 0, 0.5], ["Sn", "4i", 0.1976, 0, 0.1988], ["Sn", "4i", 0.1994, 0, 0.7015], ["Sn", "4i", 0.3992, 0, 0.4013], ["Sn", "4i", 0.4012, 0, 0.9022], ["O", "4g", 0, 0.2987, 0], ["O", "4i", 0.0565, 0, 0.2469], ["O", "4i", 0.1329, 0, 0.9428], ["O", "4i", 0.2599, 0, 0.4554], ["O", "4i", 0.338, 0, 0.1451], ["O", "4i", 0.4618, 0, 0.6567], ["O", "8j", 0.1009, 0.1946, 0.5952], ["O", "8j", 0.1999, 0.3056, 0.1976]], "relaxed_in": "r²SCAN", "starting_structure": "a calculated one from the Materials Project"}, "ground_state": {"method": "r²SCAN", "program": "our DFT code", "energy_above_hull_meV_per_atom": 11, "magnetic_order": "none"}, "notes_on_the_results": {"notes": ["Charges from +2 to 0 were calculated, in a supercell of 90 atoms whose images lie 10.0 Å apart. There, at one mean-value k-point, away from Γ, VASP relaxed eight defect structures with PBEsol, and then, with r²SCAN, the best at each charge that the defect held. A relaxation stops, often at its first step in the second functional, once it is predicted to gain under 4 meV more in the first or 8 meV in the second, and that gain is counted. One that runs out of steps may have up to 50 meV left. The size correction (after Kumagai and Oba) uses a static permittivity of 12.7 to 17.0 by axis. Of three sites it is on the one that is lowest at a charge of +2, by 0.37 and 0.45 eV in PBEsol. Its other charges were started only there, and on another site its levels may differ. Of the eight sites that O has, only three were calculated.", "As the Fermi level rises through the gap, the defect's charge goes from +2 to 0. (+2/0) lies 3.66 eV above the valence-band top and 0.81 eV below the conduction-band bottom. It takes more than one electron at once, but there the charge +1 lies 0.04 eV higher, so near that a negative U isn't shown. No negative state was found to be stable in the gap.", "Counting from the valence-band top, the study from r²SCAN's energies, in HSE06's gap of 3.3 eV, has (+2/+1) at 2.33 eV; (+1/0) unsettled at 2.82 eV. That puts (+2/+1) 0.94 eV below HSE06's conduction-band bottom. That study's energy at a charge of +1 isn't plain r²SCAN's, whose self-interaction tends to spread a carrier. The trapped electron's energy is taken from its orbital, as calculated in the same structure without that carrier. Not all of that study's levels are settled.", "At a charge of +2, its nearest Ti (at first 1.97 Å away) moves about 0.3 Å outwards, and its 2 nearest Sn (at first 2.08 Å away) move about 0.25 Å outwards. At a charge of 0, its nearest Ti (at first 1.97 Å away) moves about 0.2 Å outwards, and its 2 nearest Sn (at first 2.08 Å away) move about 0.2 Å inwards.", "With self-interaction taken out, the study in r²SCAN traps an electron 0.94 eV from the conduction-band bottom, at a charge of +1. Methods can differ by half an eV or more on such a carrier, even on one structure.", "No run was made at a negative charge, since the search stops where PBEsol shows no level of the defect's own for more electrons, so such a state isn't ruled out."]}, "run_times": {"this_property": ["Our DFT code, r²SCAN DFPT permittivity and Born charges with their ground state (30 atoms, 48 k-points, further k-points of its own for the field's response): 94 s on 16 vCPUs (AMD EPYC).", "Our DFT code, RPA@r²SCAN dielectric matrix at one q-point with its ground state (30 atoms, 4 k-points, 1,492 empty bands, 150 eV screening cutoff): 86 s on 16 vCPUs (Intel Xeon).", "Our DFT code, DD-RSH-CAM single point (30 atoms, 36 k-points): 3.3 min on 16 vCPUs (Intel Xeon).", "Our DFT code, r²SCAN single point (30 atoms, 36 k-points): 18 s on 4 vCPUs (Intel Xeon).", "Our DFT code, HSE06 single point (30 atoms, 36 k-points): 89 s on 16 vCPUs (AMD EPYC).", "Our DFT code, r²SCAN single point with band energies (30 atoms, 50 k-points, bands at 4 k-points): 29 s on 4 vCPUs (Intel Xeon Platinum 8488C).", "Our DFT code, r²SCAN DFPT Γ-point phonons, permittivity and Born charges with their ground state (30 atoms, 48 k-points, further k-points of its own for the field's response): 3.4 min on 16 vCPUs (AMD EPYC).", "pydefect, finite-size charge corrections, 16 runs: 2 to 8 s each on 4 vCPUs, summing to 60 s.", "Its runs, timed or not, include those on the perfect crystal, and the semilocal search for the defect's structures."]}}